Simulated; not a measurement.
{"material": "amorphous Sn₅₈Zn₂₃In₁₉ oxide", "nominal_atomic_percent": {"In": 7.1, "O": 62.62, "Sn": 21.68, "Zn": 8.6}, "how_its_cells_were_made": "The learned potential PET-MAD-S 1.6 cooled 6 melts of about 100 atoms (starting temperature 3500 to 3800 K) at 76 to 690 K/ps, with its pressure corrected to DFT's, to 45% of their starting temperature, and then to 300 K in a few ps. VASP, in r²SCAN+rVV10 without spin, then relaxed each glass's atoms and volume at 0 K. Springs kept the hot anions from pairing. So fast a quench leaves more disorder than a real glass has, and the composition may really crystallise or unmix.", "cell": "Number 1 of 6. One cell's values scatter about the glass's.", "atoms_in_the_cell": {"In": 8, "O": 65, "Sn": 22, "Zn": 9}, "structure": {"method": "A learned potential's quench, last relaxed in r²SCAN+rVV10 by our DFT code.", "cubic_cell_side_angstrom": 11.019, "positions_angstrom": {"In": [[7.61, 2.12, 3.31], [2.47, 9.52, 1.91], [10.12, 2.2, 6.04], [8.29, 9.82, 10.19], [5.65, 3.69, 0.97], [10.23, 10.89, 3.89], [4.82, 7.81, 3.8], [7.53, 10.79, 6.27]], "O": [[6.09, 7.09, 2.29], [8.57, 8.96, 5.98], [0.99, 7.99, 1.69], [5.7, 1.72, 4.14], [2.25, 3.97, 4.47], [2.98, 4.79, 8.31], [10.19, 9.86, 0.17], [5.74, 9.62, 3.07], [9.44, 1.06, 1.92], [8.1, 8.34, 0.75], [4.72, 4.92, 10.56], [8.28, 6.32, 9.25], [2.61, 6.65, 6.04], [3.84, 2.14, 7.7], [8.69, 3.45, 6.81], [3.78, 3.27, 1.96], [7.72, 1.09, 9.69], [0.9, 8.23, 7.46], [0.9, 2.56, 7.1], [0.68, 5.37, 7.41], [9.39, 9.05, 3.3], [1.31, 2.03, 1.8], [3.45, 6.34, 3.37], [9.27, 6.52, 6.48], [2.35, 2.87, 10.13], [4.76, 2.0, 10.67], [4.04, 8.68, 0.92], [9.67, 3.89, 1.09], [5.87, 4.46, 2.89], [2.09, 0.03, 0.06], [10.55, 4.32, 4.83], [6.58, 10.4, 0.21], [9.42, 6.5, 2.69], [2.21, 7.07, 10.11], [3.63, 0.36, 2.24], [7.57, 6.45, 4.57], [0.46, 1.32, 4.79], [9.29, 8.87, 8.64], [0.71, 10.47, 2.51], [8.37, 4.03, 3.56], [8.73, 3.51, 9.71], [3.08, 9.21, 3.97], [0.31, 4.74, 10.08], [7.37, 5.24, 0.54], [4.84, 4.23, 5.52], [5.89, 7.7, 10.34], [3.87, 7.7, 8.23], [3.28, 1.33, 5.02], [6.15, 3.84, 8.76], [6.72, 9.33, 7.86], [0.4, 7.18, 4.67], [6.33, 6.37, 7.71], [6.56, 1.6, 6.99], [9.35, 0.48, 7.24], [5.15, 7.82, 5.8], [5.42, 10.64, 5.78], [4.32, 10.3, 9.01], [8.59, 0.94, 4.71], [1.0, 0.07, 8.13], [0.16, 9.79, 5.51], [1.08, 4.9, 1.87], [10.64, 1.78, 10.56], [10.33, 6.84, 0.12], [7.08, 2.27, 1.31], [2.92, 9.9, 6.54]], "Sn": [[7.67, 2.61, 8.28], [4.54, 10.99, 3.97], [1.79, 8.57, 5.51], [7.97, 7.63, 7.56], [2.1, 6.74, 8.1], [6.33, 5.89, 9.7], [4.18, 3.42, 9.21], [8.77, 2.15, 0.26], [1.19, 3.75, 8.58], [9.29, 5.25, 10.58], [9.94, 8.28, 1.52], [1.22, 6.35, 0.59], [1.11, 5.38, 5.39], [10.6, 9.87, 7.47], [9.33, 7.56, 4.68], [4.9, 2.23, 6.0], [3.09, 1.71, 0.85], [6.1, 8.72, 1.15], [4.74, 9.26, 7.21], [7.46, 5.7, 2.69], [0.17, 0.43, 0.88], [3.99, 4.5, 3.6]], "Zn": [[4.97, 6.0, 6.4], [3.99, 8.18, 10.1], [0.58, 3.41, 0.6], [8.59, 4.89, 5.52], [10.3, 4.62, 2.88], [5.64, 0.38, 9.93], [1.75, 2.23, 3.75], [2.49, 10.75, 9.15], [1.93, 0.82, 6.48]]}}, "density": {"method": "The volume that VASP's r²SCAN+rVV10 gave after the learned potential's quench.", "known_error": "It was 4% from the measured density (root mean square) in 45 oxide glasses and dense films.", "g_per_cm3": 6.4}, "thermal_conductivity": {"method": "Calculated by the harmonic theory of Allen and Feldman, in r²SCAN+rVV10 without spin, by our plane-wave PAW DFT code. That relaxed the cell's atoms again at its volume, to 0.003 eV/Å, and found its force constants by perturbation theory, at 500 eV and Γ. They were interpolated to 4×4×4 wavevectors, with the long-ranged forces of the Born charges. A mode's diffusivity sums its couplings to the others by the heat flux, and we gave that sum's delta function a Gaussian's standard deviation of 1 meV, which is four spacings of the lower half of the modes. The modes have Bose–Einstein statistics, and the structure is frozen at every temperature. Anharmonicity, the long free paths of sound waves, any electrons' heat and a film's interfaces are left out.", "known_error": "It usually reads low, and it failed its check on films. For about 55 bulk oxide glasses at room temperature, it gave a median 0.8 of the measured value, and 0.65 to 1.1 for eight in ten. About a quarter of those were measured as diffusivities, which we multiplied by our own heat capacities. For 19 oxide and nitride films the median was 0.8 too, but that range was 0.5 to 1.6, and it predicted the changes between one laboratory's films no better than assuming none. In–Zn and In–Ga–Zn oxides read 0.45 to 0.75, and no oxide of Hf or Zr could be checked. Other temperatures are nearly unchecked, and the cold values can be much lower still, as Si₃N₄'s was at 100 K.", "at_300_k_w_per_m_k": 0.768, "along_x_y_and_z_at_300_k_w_per_m_k": [0.796, 0.738, 0.769], "by_temperature_w_per_m_k": {"100 K": 0.436, "150 K": 0.569, "200 K": 0.66, "250 K": 0.724, "300 K": 0.768, "400 K": 0.822, "500 K": 0.851, "600 K": 0.868}}, "dielectric_response": {"method": "Perturbation theory in r²SCAN+rVV10 by our DFT code, on a shifted 2×2×2 mesh, with the ions' part from the harmonic modes at Γ. One soft mode can dominate that part in a cell.", "known_error": "These weren't themselves checked against measurements. In 356 oxide cells both constants were a median 2% above those of a method in VASP, whose static constant erred by about 25% against measured oxides. That one was 1.6 to 1.8 times too high for five of nine films with much La or Zr, and only 0.4 to 0.6 of the four highest measured constants, those of Nb₂O₅, SrTa₂O₆, LaLuO₃ and a bismuth borate.", "electronic_dielectric_constant": 4.26, "static_dielectric_constant": 15.7, "mean_born_charges_e": {"In": 3.3, "O": -2.07, "Sn": 4.01, "Zn": 2.22}}, "notes_on_the_results": {"remarks": ["2 of the 6 melts showed Bragg peaks at first, and ended amorphous only when cooled again, faster."]}, "run_times": ["r²SCAN+rVV10 relaxation, perturbation theory with a field and Allen–Feldman sums in our DFT code (104 atoms): 747 s on 16 vCPUs (AMD EPYC)."]}